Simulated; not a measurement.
{"formula": "Pb2NpO5", "space_group": "Immm", "property": "magnetic ground state among collinear orders", "method": {"name": "r²SCAN+U (U = 1 eV on Np)", "program": "dft", "known_error": "Our tests don't give its error for the magnetic order of a compound of Np or Pu, and it can choose the wrong order, or give one to a crystal that really has none."}, "notes": ["The moments are spins alone, and a site's is that within a sphere whose radius is about 0.4 of its atom's shortest bond.", "A label such as O2 counts that element's sites, in the structure's order.", "The values with spin–orbit coupling rest on a further run, with no atom moved and the spins started along c. All the others leave it out. A small change in an actinide's spin doesn't show that the coupling matters little.", "The moments on neptunium are the spins alone, without the orbital moment, which opposes the spin and is usually as large or larger. The real moments on neptunium, and their order, may be quite different, or they may vanish.", "With spin–orbit coupling a gap in r²SCAN+U is usually too narrow, so it needn't be nearer the real one than the gap without."], "caution": "Some of these results are doubtful; see the notes after them.", "values": {"magnetic_order": "antiferromagnetic", "kind_of_order_is_decided_in_this_method": true, "net_moment_μB_per_formula_unit": 0.0, "site_moments_μB": {"Np": [1.07, -1.07], "O2": [0.05, -0.05]}, "with_spin_orbit": {"sizes_of_spin_moments_μB": {"Np": 0.99}}, "without_it_on_the_same_k_points": {"sizes_of_spin_moments_μB": {"Np": 1.07}}, "list_of_orders": [{"order": "the ground state's order (spins opposed in all of the Np–Np pairs at 4.24 Å, all at 5.87 Å and half at 6.39 Å)", "energy_meV_per_magnetic_atom": -8.0}, {"order": "spins opposed in all of the Np–Np pairs at 4.24 Å, none at 5.87 Å and half at 6.39 Å", "energy_meV_per_magnetic_atom": -7.8}, {"order": "spins opposed in none of the Np–Np pairs at 4.24 Å, all at 5.87 Å and half at 6.39 Å", "energy_meV_per_magnetic_atom": 0.0}, {"order": "parallel spins", "energy_meV_per_magnetic_atom": 0}]}, "structure": {"cell": {"a": 4.24, "b": 5.873, "c": 10.538}, "sites": [["Pb", "4i", 0, 0, 0.3289], ["Np", "2a", 0, 0, 0], ["O", "2b", 0, 0.5, 0.5], ["O", "8l", 0, 0.2354, 0.1433]], "relaxed_in": "r²SCAN+U (U = 1 eV on Np)", "starting_structure": "a calculated one from the Alexandria database"}, "ground_state": {"method": "r²SCAN+U", "program": "dft", "energy_above_hull_meV_per_atom": 6}, "notes_on_the_results": {"notes": ["By their coarse meshes of k-points, the list's energies can be several meV off.", "Spins are opposed in all of the Np–Np pairs at 4.24 Å and in all at 5.87 Å. The spins form alternating (110) layers, 3.4 Å apart. The pairs that O bridges at over 140° are Np–O–Np at 4.24 Å (180°), all opposed.", "This is the lowest state found from six collinear starts. The list's distances and energies, per Np, are from rougher runs with fewer k-points, on the structure relaxed from parallel spins. With the two compared states relaxed and with the full k-points, this state lies 8.0 meV per Np below parallel spins. The list leaves out further states, from +0.3 up.", "The electrons with a U may settle in several states, and this is the lowest that a search found in this cell."]}}